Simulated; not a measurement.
{"formula": "As2Te2Se", "space_group": "R-3m", "property": "electronic permittivity and Born charges", "method": {"name": "HSE06 perturbation theory, with the ions held, on the structure from r²SCAN+rVV10", "program": "dft", "known_error": "In our tests of HSE06 on 19 crystals without moments, the electronic permittivity was typically 2% from the measured one, and at worst 35% too low."}, "notes": ["The structure's stability wasn't tested in HSE06.", "The values leave out spin–orbit coupling.", "The remaining notes are on the crystal's structure and ground state.", "Without spin–orbit coupling, a narrow gap in r²SCAN+rVV10 of a compound of Sb, Te, Hg or Tl can be too wide as well as too narrow.", "With spin–orbit coupling a gap in r²SCAN+rVV10 is usually too narrow, so it needn't be nearer the real one than the gap without."], "caution": "Some of these results are doubtful; see the notes after them.", "structure": {"cell": {"a": 3.954, "c": 29.546}, "sites": [["As", "6c", 0, 0, 0.3898], ["Te", "6c", 0, 0, 0.2221], ["Se", "3a", 0, 0, 0]], "relaxed_in": "r²SCAN+rVV10", "starting_structure": "a calculated one, made by putting other elements into a structure from the Materials Project or the Crystallography Open Database and relaxing it with the learned potential PET-OMat"}, "values": {"electronic_permittivity": null, "refractive_index": null, "principal_refractive_indices": null, "birefringence": null, "reflectance_below_the_gap": null, "electronic_polarisability_Å3_per_formula_unit": null, "electronic_permittivity_tensor": null, "born_charges_e": null}, "ground_state": {"method": "r²SCAN+rVV10", "program": "dft", "energy_above_hull_meV_per_atom": 1, "magnetic_order": "none"}, "notes_on_the_results": {"notes": ["The numbers that follow are only as calculated, and are too unsure to count as results. The response to a field didn't converge with the k-points of our usual mesh, and a run on a finer one gave no result.", "Electronic permittivity ε∞, with the ions held: 32.92 in the plane of a and b and 14.81 along c, with a mean of 26.89. Well below the gap and above the vibrations, the mean gives a refractive index of 5.185, and the birefringence is 1.889, with the lower index for a field along c.", "Born charges in e, as means over directions: As +6.78 (principal values +2.64, +8.85 and +8.85), Te −3.29 (principal values −4.54, −4.54 and −0.78), Se −6.99 (principal values −8.62, −8.62 and −3.72).", "Where the gap without exact exchange is narrow or closed, as it is here, HSE06's electronic permittivity can be far off."]}, "run_times": {"this_property": ["HSE06 single point (5 atoms, 100 k-points): 24 s on 16 vCPUs (AMD EPYC).", "HSE06 DFPT permittivity and Born charges with their ground state (5 atoms, 100 k-points): 10 min on 16 vCPUs (Intel Xeon).", "HSE06 DFPT permittivity and Born charges with their ground state, unfinished (5 atoms, 392 k-points): 10 h on 32 vCPUs (AMD EPYC).", "Together these used 323 vCPU-hours."]}}